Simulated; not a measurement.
{"material": "amorphous SiO₂/largely crystalline HfO₂ with an oxide layer of 50% Tb and 50% W", "family": "dipole layers between amorphous silica and largely crystalline hafnia", "design": {"dopant": "W", "codopant": "Tb", "share": 50}, "added_cations_1e14_per_cm2": {"Tb": 3.63, "W": 3.63}, "method": "Learned potentials made this structure. NEP89 quenched the two films, and PET-MAD relaxed them, and then, with every mass set to 25 u, melted the middle of the stack at 5000 K, held it at 3200 K for 4.5 ps, cooled it to 1400 K in 9 ps and then to 100 K, and relaxed it. r²SCAN in our DFT code at 500 eV (PAW, Γ point, dipole correction) then relaxed it for up to 12 steps, towards 0.12 eV/Å. Atoms tagged 0 stayed where the potentials put them, and those tagged 2 moved as one body. The undoped stacks' and crystalline oxides' values were calculated beforehand in our DFT code, with the same PAW files. A threshold shift is the vacuum step of a blank, which is the same stack with a layer of HfO₂, less this stack's. The learned potential is poor for open 4f shells, so it melted Y in place of Tb, and only the DFT relaxation tells the two apart. There Tb is trivalent, with its 4f electrons held in the core, so their levels are left out of the gap.", "check_against_measurements": "This method missed its check: for six elements, differences between mean shifts were 0.32 V off, where 0.25 was allowed and predicting no change gives 0.44. That supports a large change's direction, and not its size. The other quantities are unchecked. No measured shift was compared for Tb. No measured shift was compared for W.", "limits": "There is no silicon channel, gate metal or fixed charge, and the layer was put at the interface by hand. The potentials have no explicit long-range electrostatics. PET-MAD's energies favour large dipoles more than r²SCAN's do, so it probably exaggerates differences between layers. The slab's free faces can set its gap. The melt's height is fixed by an assumed volume for each oxide, which the added thickness mostly repeats.", "note": "This is one small glass. Its step scatters from glass to glass by 0.6 to 1.2 V, depending on the layer, so only the mean of many is a prediction. A state's shares are as our DFT code divides it among the atoms, and another division would give other shares.", "caution": "Some of these results are doubtful; see the notes after them.", "zero_of_the_shifts": "The blank only adds HfO₂ to HfO₂, which should shift nothing, yet its vacuum step lies 0.26 ± 0.05 V from that of the stack with no layer, for an unknown cause. So the zero of these shifts is unsure by about that much, and those from the blank were mostly more negative than the measured ones. This layer's mean shift is negative from the blank and positive from the stack with no layer, so the calculation doesn't show which way it moves a threshold.", "threshold_shift_of_all_cells_V": {"mean": -0.208, "standard_error": 0.063, "cells": 125, "mean_from_the_stack_with_no_layer": 0.048}, "r2SCAN": {"vacuum_step_hafnia_less_silica_eV": -1.513, "slab_gap_eV": 3.148, "highest_filled_state_shares": {"O": 0.95, "Si": 0.02, "Hf": 0.0, "Tb": 0.02, "W": 0.0}, "lowest_empty_state_shares": {"O": 0.4, "Si": 0.01, "Hf": 0.03, "Tb": 0.0, "W": 0.56}, "threshold_shift_V": -0.036, "largest_force_left_eV_per_angstrom": 0.09, "dopants": {"Tb": {"effective_coordination_number": 5.34, "oxygen_bond_angstrom": 2.236, "share_of_its_oxygens_on_Si": 0.32, "share_of_its_oxygens_on_Hf": 0.53}, "W": {"effective_coordination_number": 3.96, "oxygen_bond_angstrom": 1.787, "share_of_its_oxygens_on_Si": 0.25, "share_of_its_oxygens_on_Hf": 0.25}}, "Si_O_Si_bridges": 41, "oxygens_on_one_Si": 14, "O_O_bonds": 0}, "structure_from_the_learned_potentials": {"cell_angstrom": [10.5, 10.5, 30.0], "elements": "O O Si O O O O O O O Si O O O Si Si O O Si Si O O Si Si O O Si O Si Si O Si Si Si Si Si O Si Si O Si O Si O O O O O Si O O O O O O Si O O O O O O O Si O O Si O O O O O Hf O O Hf O O O O O Hf Hf Hf O Hf O O O O Hf O O O Hf O O Hf Hf O O O O O O O Hf O O O Hf Hf Hf O O O O O O O O Hf O O O Hf Hf Hf O Hf O Hf O O Hf O O O O Hf Hf Hf O O Tb W Tb O O O O O O W O O O W O O Tb O O Tb O O O O O W", "tags": "01011101001011010000100101111100011100000000010100001111011111011111100021121221221111222221221111221121121221112112212122112112122221121122122111111111111111111111111111", "positions_angstrom": [[8.918, 8.432, 8.318], [2.555, 9.142, 15.761], [9.775, 1.052, 7.084], [6.55, 9.356, 9.993], [0.456, 8.855, 10.185], [5.203, 0.816, 11.221], [4.837, 8.443, 7.916], [6.924, 7.171, 15.711], [6.283, 1.078, 8.532], [0.777, 1.049, 6.497], [7.868, 5.826, 15.523], [5.702, 6.305, 5.487], [7.134, 9.555, 12.449], [4.694, 6.732, 9.86], [7.134, 6.383, 6.36], [0.862, 9.98, 11.375], [3.78, 4.45, 5.233], [2.109, 9.531, 5.372], [1.842, 8.138, 6.213], [5.511, 2.351, 7.886], [8.433, 2.03, 12.784], [2.535, 3.349, 7.186], [4.111, 5.93, 5.883], [9.574, 4.72, 10.086], [6.579, 3.515, 7.663], [0.191, 0.938, 11.072], [0.331, 1.856, 9.763], [4.779, 4.786, 11.574], [7.122, 8.479, 11.234], [9.707, 7.871, 9.693], [4.159, 5.885, 7.507], [8.142, 3.76, 7.385], [2.794, 3.078, 8.755], [5.174, 1.209, 20.063], [3.317, 4.008, 11.478], [2.648, 6.262, 13.27], [8.94, 2.442, 6.785], [2.239, 0.499, 6.07], [9.228, 8.556, 6.727], [8.087, 7.658, 5.958], [5.133, 6.892, 8.35], [8.111, 5.044, 6.36], [3.501, 2.99, 5.922], [4.367, 2.756, 8.955], [4.866, 2.257, 6.412], [0.12, 3.426, 10.122], [2.849, 6.98, 5.564], [10.082, 6.258, 9.589], [3.508, 9.333, 8.245], [3.264, 0.193, 7.351], [6.653, 6.576, 7.902], [2.259, 8.384, 7.782], [8.608, 7.998, 10.896], [2.425, 4.78, 12.617], [3.326, 2.437, 11.889], [3.691, 0.852, 11.932], [0.204, 7.961, 6.27], [2.691, 4.196, 9.973], [8.982, 4.85, 11.552], [6.282, 7.188, 11.761], [8.454, 5.357, 17.005], [3.933, 0.334, 13.486], [8.663, 4.085, 8.896], [5.574, 0.13, 9.766], [4.059, 10.048, 9.559], [0.31, 9.492, 12.766], [4.902, 6.409, 11.416], [1.853, 1.84, 9.179], [3.692, 7.054, 12.29], [9.102, 10.183, 6.475], [2.8, 1.732, 5.139], [9.939, 0.973, 8.704], [10.341, 8.026, 24.434], [4.885, 10.474, 21.126], [0.002, 4.983, 18.964], [6.84, 2.778, 24.436], [1.49, 5.161, 21.224], [1.594, 4.071, 24.808], [3.341, 1.303, 23.047], [10.306, 10.352, 19.251], [10.339, 9.277, 22.85], [3.341, 2.777, 24.434], [7.121, 4.027, 20.66], [10.268, 9.003, 20.743], [1.711, 2.648, 20.801], [4.99, 6.374, 19.618], [8.591, 1.632, 24.861], [3.341, 6.554, 23.049], [6.842, 6.553, 23.048], [8.589, 9.321, 24.808], [8.591, 5.441, 23.336], [8.703, 2.588, 21.063], [10.342, 6.555, 23.045], [1.59, 1.63, 24.859], [1.622, 1.07, 19.377], [1.336, 0.654, 17.338], [6.797, 5.59, 19.356], [10.406, 3.76, 20.739], [3.341, 8.027, 24.436], [5.09, 1.631, 24.86], [1.578, 10.429, 21.201], [5.138, 7.89, 21.056], [10.34, 1.304, 23.048], [8.403, 8.198, 17.663], [10.433, 2.462, 19.075], [5.091, 6.881, 24.86], [1.198, 9.085, 17.553], [6.84, 9.276, 22.852], [10.34, 4.028, 22.854], [0.251, 7.769, 18.975], [6.777, 9.122, 20.686], [8.629, 1.294, 19.448], [6.842, 8.026, 24.435], [3.319, 4.918, 19.349], [9.868, 3.191, 15.608], [5.087, 4.072, 24.809], [8.587, 4.073, 24.81], [3.724, 1.726, 19.474], [6.841, 1.304, 23.049], [8.767, 5.187, 21.133], [8.593, 6.88, 24.861], [5.091, 0.19, 23.336], [8.522, 10.404, 21.146], [5.491, 2.629, 20.8], [3.34, 4.027, 22.85], [3.508, 3.583, 20.77], [9.317, 3.513, 17.477], [1.59, 0.191, 23.333], [5.093, 5.086, 21.219], [5.09, 5.441, 23.336], [5.09, 9.321, 24.809], [8.589, 0.192, 23.335], [6.84, 4.026, 22.853], [7.792, 3.227, 18.884], [3.181, 8.92, 20.769], [1.589, 9.321, 24.806], [2.624, 9.793, 19.02], [8.446, 7.991, 20.567], [3.341, 9.275, 22.851], [10.341, 2.777, 24.436], [1.64, 6.306, 19.582], [1.59, 5.441, 23.336], [1.59, 6.881, 24.861], [9.121, 6.246, 14.562], [10.182, 0.934, 15.821], [3.041, 0.324, 15.112], [10.154, 8.15, 14.227], [8.836, 1.507, 17.413], [4.801, 8.435, 16.418], [6.857, 10.129, 16.573], [7.238, 4.586, 14.74], [6.561, 0.557, 19.454], [4.593, 6.032, 17.368], [3.647, 7.07, 16.33], [8.737, 10.317, 14.53], [6.304, 1.187, 14.332], [1.304, 6.942, 13.668], [7.593, 0.589, 13.407], [3.287, 7.444, 19.367], [3.991, 1.179, 16.231], [8.786, 6.466, 18.98], [1.494, 7.804, 21.098], [2.473, 10.381, 11.456], [8.974, 4.115, 13.564], [6.061, 8.278, 18.806], [3.544, 6.217, 14.726], [10.419, 9.161, 16.119], [2.029, 7.066, 17.174], [1.615, 1.26, 14.678], [6.764, 8.511, 17.055]]}, "structure_after_r2SCAN": {"cell_angstrom": [10.5, 10.5, 30.0], "elements": "O O Si O O O O O O O Si O O O Si Si O O Si Si O O Si Si O O Si O Si Si O Si Si Si Si Si O Si Si O Si O Si O O O O O Si O O O O O O Si O O O O O O O Si O O Si O O O O O Hf O O Hf O O O O O Hf Hf Hf O Hf O O O O Hf O O O Hf O O Hf Hf O O O O O O O Hf O O O Hf Hf Hf O O O O O O O O Hf O O O Hf Hf Hf O Hf O Hf O O Hf O O O O Hf Hf Hf O O Tb W Tb O O O O O O W O O O W O O Tb O O Tb O O O O O W", "tags": "01011101001011010000100101111100011100000000010100001111011111011111100021121221221111222221221111221121121221112112212122112112122221121122122111111111111111111111111111", "positions_angstrom": [[8.918, 8.432, 8.318], [2.557, 9.131, 15.752], [9.775, 1.052, 7.084], [6.549, 9.349, 9.999], [0.457, 8.864, 10.171], [5.21, 0.818, 11.209], [4.837, 8.443, 7.916], [6.918, 7.153, 15.696], [6.283, 1.078, 8.532], [0.777, 1.049, 6.497], [7.854, 5.804, 15.51], [5.702, 6.305, 5.487], [7.12, 9.519, 12.474], [4.682, 6.743, 9.858], [7.134, 6.383, 6.36], [0.864, 9.984, 11.364], [3.78, 4.45, 5.233], [2.109, 9.531, 5.372], [1.842, 8.138, 6.213], [5.511, 2.351, 7.886], [8.38, 2.026, 12.749], [2.535, 3.349, 7.186], [4.111, 5.93, 5.883], [9.58, 4.73, 10.075], [6.579, 3.515, 7.663], [0.193, 0.944, 11.073], [0.332, 1.859, 9.762], [4.786, 4.775, 11.552], [7.124, 8.47, 11.236], [9.71, 7.875, 9.691], [4.159, 5.885, 7.507], [8.142, 3.76, 7.385], [2.794, 3.078, 8.755], [5.172, 1.204, 20.059], [3.322, 4.002, 11.476], [2.672, 6.25, 13.287], [8.94, 2.442, 6.785], [2.239, 0.499, 6.07], [9.228, 8.556, 6.727], [8.087, 7.658, 5.958], [5.133, 6.892, 8.35], [8.111, 5.044, 6.36], [3.501, 2.99, 5.922], [4.367, 2.756, 8.955], [4.866, 2.257, 6.412], [0.119, 3.429, 10.111], [2.849, 6.98, 5.564], [10.089, 6.266, 9.58], [3.508, 9.333, 8.245], [3.264, 0.193, 7.351], [6.653, 6.576, 7.902], [2.259, 8.384, 7.782], [8.613, 8.002, 10.894], [2.448, 4.768, 12.634], [3.332, 2.431, 11.887], [3.695, 0.846, 11.914], [0.204, 7.961, 6.27], [2.686, 4.196, 9.974], [8.973, 4.868, 11.534], [6.294, 7.165, 11.742], [8.42, 5.333, 16.998], [3.96, 0.298, 13.454], [8.663, 4.085, 8.896], [5.578, 0.123, 9.759], [4.06, 10.045, 9.559], [0.316, 9.491, 12.755], [4.905, 6.399, 11.407], [1.856, 1.839, 9.182], [3.703, 7.04, 12.294], [9.102, 10.183, 6.475], [2.8, 1.732, 5.139], [9.939, 0.973, 8.704], [10.338, 8.012, 24.439], [4.879, 10.477, 21.126], [0.01, 4.986, 18.966], [6.838, 2.764, 24.441], [1.49, 5.154, 21.226], [1.591, 4.057, 24.813], [3.338, 1.288, 23.051], [10.292, 10.369, 19.273], [10.336, 9.263, 22.855], [3.338, 2.762, 24.439], [7.116, 4.018, 20.669], [10.268, 9.003, 20.746], [1.706, 2.643, 20.805], [4.984, 6.361, 19.625], [8.588, 1.618, 24.865], [3.338, 6.539, 23.053], [6.839, 6.538, 23.053], [8.586, 9.307, 24.813], [8.588, 5.426, 23.34], [8.705, 2.578, 21.068], [10.339, 6.541, 23.049], [1.587, 1.616, 24.863], [1.618, 1.069, 19.38], [1.319, 0.653, 17.351], [6.78, 5.568, 19.374], [10.406, 3.761, 20.743], [3.338, 8.012, 24.44], [5.087, 1.616, 24.865], [1.571, 10.424, 21.204], [5.147, 7.886, 21.059], [10.337, 1.29, 23.052], [8.408, 8.18, 17.635], [10.432, 2.467, 19.08], [5.088, 6.866, 24.865], [1.201, 9.087, 17.542], [6.837, 9.262, 22.856], [10.337, 4.013, 22.859], [0.248, 7.783, 18.983], [6.777, 9.112, 20.686], [8.633, 1.288, 19.449], [6.839, 8.011, 24.44], [3.306, 4.908, 19.355], [9.876, 3.2, 15.611], [5.084, 4.057, 24.814], [8.584, 4.058, 24.815], [3.721, 1.718, 19.477], [6.838, 1.289, 23.053], [8.762, 5.18, 21.136], [8.59, 6.866, 24.865], [5.088, 0.176, 23.34], [8.517, 10.402, 21.155], [5.494, 2.619, 20.8], [3.338, 4.012, 22.855], [3.501, 3.577, 20.774], [9.314, 3.509, 17.481], [1.586, 0.177, 23.338], [5.075, 5.076, 21.228], [5.088, 5.427, 23.341], [5.087, 9.306, 24.813], [8.586, 0.178, 23.34], [6.837, 4.011, 22.857], [7.806, 3.234, 18.9], [3.177, 8.911, 20.774], [1.586, 9.307, 24.811], [2.604, 9.782, 19.028], [8.441, 7.998, 20.564], [3.338, 9.261, 22.856], [10.338, 2.762, 24.441], [1.638, 6.311, 19.582], [1.587, 5.427, 23.341], [1.586, 6.866, 24.865], [9.136, 6.21, 14.584], [10.192, 0.947, 15.798], [3.068, 0.298, 15.081], [10.149, 8.135, 14.222], [8.835, 1.514, 17.41], [4.796, 8.438, 16.438], [6.887, 10.118, 16.555], [7.225, 4.578, 14.707], [6.559, 0.556, 19.454], [4.603, 6.014, 17.386], [3.666, 7.055, 16.349], [8.736, 10.34, 14.516], [6.292, 1.175, 14.344], [1.327, 6.939, 13.673], [7.567, 0.583, 13.399], [3.291, 7.436, 19.388], [3.998, 1.164, 16.207], [8.771, 6.448, 18.986], [1.493, 7.798, 21.106], [2.473, 10.382, 11.439], [8.978, 4.097, 13.547], [6.089, 8.268, 18.806], [3.564, 6.205, 14.738], [10.413, 9.159, 16.121], [2.051, 7.07, 17.198], [1.646, 1.24, 14.662], [6.768, 8.501, 17.039]]}, "notes_on_the_results": {"known_limit": "Where our DFT code holds a lanthanide's 4f shell in the core, it uses pslibrary's PAW files with an added f projector. That projector was set by agreement with VASP, so a repeat in VASP isn't wholly independent. "}, "run_times": ["melt and quench of 2 cells with the learned potential PET-MAD, 64 runs (170 atoms): 2,822 to 5,839 s each on 4 vCPUs (AMD EPYC, Intel Xeon).", "r²SCAN relaxation in our DFT code, 128 runs (170 atoms): 163 to 1,241 s each on 16 vCPUs (AMD EPYC, Intel Xeon).", "HSE06 single point in our DFT code, 3 runs (170 atoms): 606 to 1,069 s each on 16 vCPUs (AMD EPYC, Intel Xeon)."]}